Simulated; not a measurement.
{"formula": "Ag5Cl2F3", "space_group": "C2/m", "property": "phonon spectrum", "method": {"name": "harmonic phonons by finite displacements in r²SCAN", "program": "Our DFT code for the forces and phonopy 4.13 for the interpolation, with our own scripts for the force constants and sums", "known_error": "In our tests of r²SCAN, 11 of 136 crystals with a measured structure had an imaginary mode, and in 7 crystals whose lowest mode was at 20i to 73i cm⁻¹, VASP's lay within 9 cm⁻¹ of it."}, "notes": ["The force constants are from frozen waves at 6 distinct wavevectors, on a superlattice that is at least 7 Å across.", "The LO–TO splitting is from Born charges and ε∞ found by perturbation theory in our DFT code with r²SCAN.", "The optical frequencies at Γ are without the shift of the longitudinal modes.", "The zone's boundary is listed only where a wave doubles the cell.", "A negative frequency is an imaginary one.", "Wavevectors q are in the reciprocal axes of the conventional cell.", "The remaining notes are on the crystal's structure and ground state.", "r²SCAN puts Cu's and Ag's filled d levels too high, so such a compound's gap is typically 1 to 2 eV too narrow, and can close."], "caution": "Some of these results are doubtful; see the notes after them.", "structure": {"cell": {"a": 12.6, "b": 3.88, "c": 8.461, "beta": 123.68}, "sites": [["Ag", "2a", 0, 0, 0], ["Ag", "4i", 0.0952, 0, 0.442], ["Ag", "4i", 0.2923, 0, 0.1931], ["Cl", "4i", 0.338, 0, 0.7378], ["F", "2d", 0, 0.5, 0.5], ["F", "4i", 0.1144, 0, 0.8479]], "relaxed_in": "r²SCAN", "starting_structure": "a calculated one from the Alexandria database"}, "values": {"has_imaginary_modes": true, "most_imaginary_frequency_cm-1": -12, "most_imaginary_at": "q = (1, 0, 0)", "highest_frequency_cm-1": 306, "optical_frequencies_at_gamma_cm-1": [20, 29, 35, 41, 46, 50, 57, 58, 82, 92, 98, 101, 105, 108, 110, 125, 128, 160, 169, 186, 204, 207, 209, 216, 230, 252, 265], "highest_longitudinal_frequency_at_gamma_cm-1": 306, "frequencies_at_zone_boundary_cm-1": {"q = (1, 0, 0)": [-12, -12, 31, 33, 33, 35, 37, 46, 47, 54, 58, 75, 86, 87, 98, 99, 105, 107, 131, 143, 173, 178, 190, 195, 211, 220, 222, 240, 255, 294], "q = (1/2, 1/2, 0)": [-5, 33, 34, 36, 41, 47, 50, 54, 54, 59, 64, 77, 82, 94, 97, 107, 118, 122, 148, 151, 165, 180, 188, 204, 209, 238, 239, 251, 265, 276], "q = (1, 0, 1/2)": [5, 19, 20, 21, 27, 31, 36, 38, 62, 68, 71, 79, 83, 92, 97, 102, 103, 113, 119, 142, 168, 176, 185, 206, 214, 219, 219, 232, 259, 296], "q = (0, 0, 1/2)": [9, 19, 19, 22, 33, 39, 42, 42, 58, 62, 62, 67, 71, 81, 91, 93, 120, 123, 129, 137, 173, 189, 193, 193, 213, 215, 226, 236, 265, 271], "q = (1/2, 1/2, 1/2)": [13, 34, 35, 37, 43, 44, 48, 50, 59, 62, 67, 73, 84, 90, 93, 110, 116, 126, 131, 161, 169, 178, 200, 200, 204, 239, 241, 248, 268, 275]}, "dispersion_cm-1": {"(ζ, 0, 0)": {"ζ = 0": [0, 0, 0, 20, 29, 35, 41, 46, 50, 57, 58, 83, 92, 98, 102, 105, 108, 110, 125, 133, 160, 186, 190, 204, 207, 209, 216, 247, 252, 301], "ζ = 1/2*": [-6, 17, 25, 26, 31, 34, 39, 46, 52, 55, 67, 70, 86, 88, 100, 101, 109, 113, 125, 134, 169, 187, 189, 199, 203, 215, 229, 242, 250, 298], "ζ = 1": [-12, -12, 31, 33, 33, 35, 37, 46, 47, 54, 58, 75, 86, 87, 98, 99, 105, 107, 131, 143, 173, 178, 190, 195, 211, 220, 222, 240, 255, 294]}, "(0, ζ, 0)": {"ζ = 0": [0, 0, 0, 20, 29, 35, 41, 46, 50, 57, 58, 82, 92, 98, 101, 105, 110, 118, 125, 128, 160, 169, 204, 207, 209, 216, 230, 252, 253, 265], "ζ = 1/2*": [-13, 26, 33, 43, 45, 47, 47, 49, 58, 62, 69, 72, 82, 98, 102, 102, 108, 130, 141, 155, 164, 171, 195, 203, 218, 238, 239, 243, 270, 274], "ζ = 2/3*": [-23, 22, 23, 27, 35, 44, 47, 53, 55, 60, 69, 78, 90, 103, 103, 108, 109, 134, 145, 154, 160, 164, 188, 198, 225, 233, 236, 239, 267, 274], "ζ = 1": [-12, -12, 31, 33, 33, 35, 37, 46, 47, 54, 58, 75, 86, 87, 98, 99, 105, 107, 131, 143, 173, 178, 190, 195, 211, 220, 222, 240, 255, 294]}, "(0, 0, ζ)": {"ζ = 0": [0, 0, 0, 20, 29, 35, 41, 46, 50, 57, 58, 82, 92, 98, 102, 105, 108, 124, 125, 133, 160, 186, 191, 204, 209, 212, 216, 252, 262, 268], "ζ = 1/4*": [7, 10, 19, 29, 31, 36, 40, 40, 53, 56, 63, 72, 83, 88, 96, 102, 118, 120, 128, 136, 167, 188, 190, 199, 208, 212, 227, 241, 266, 268], "ζ = 1/2": [9, 19, 19, 22, 33, 39, 42, 42, 58, 62, 62, 67, 71, 81, 91, 93, 120, 123, 129, 137, 173, 189, 193, 193, 213, 215, 226, 236, 265, 271]}}, "density_of_states": {"bin_width_cm-1": 20, "percent_of_modes": [4, 12, 12, 10, 9, 9, 5, 4, 6, 5, 5, 6, 5, 5, 1, 0], "percent_imaginary": 1.4}, "mean_frequency_cm-1": null, "zero_point_energy_meV_per_atom": null, "vibrational_entropy_J_per_K_mol_atoms": null, "isochoric_heat_capacity_J_per_K_mol_atoms": null}, "ground_state": {"method": "r²SCAN", "program": "our DFT code", "energy_above_hull_meV_per_atom": 4, "magnetic_order": "none"}, "notes_on_the_results": {"notes": ["There are imaginary modes at 2 of the 6 wavevectors that were calculated. The lowest calculated mode is 12i cm⁻¹ at the zone-boundary point q = (1, 0, 0). It has 83% of its kinetic energy on Ag and 11% on F, and moves the atoms mostly along c. F moves furthest. So the crystal would probably distort at 0 K, unless zero-point motion prevents it. Heat can make such a structure stable, which harmonic phonons can't show. The interpolation between the waves goes down to 23i cm⁻¹, which may be its own error.", "The sums over the modes don't count as values, since they need every mode to be real. With every imaginary mode, which is 1.4% of all, taken as a real one of the same size, the sums over the zone give a mean frequency of 120 cm⁻¹, a zero-point energy of 22.4 meV per atom, and at 298 K an entropy of 46.4 and a heat capacity of 24.0 J/(K·mol of atoms).", "The dispersion's lines are in the reciprocal axes of the conventional cell, and run from Γ up to the wave that doubles the primitive cell. A point with * is interpolated, which is least sure for the lowest branches, and can make a real mode imaginary. At ζ = 0 the longitudinal modes have their shift for that direction. On a superlattice under 10 Å across, a low mode with * can be off by half or more, as one was in our test of HfVGe. A mode with * that lies below the lowest calculated one may be the interpolation's own error. Here the interpolation may well make the lowest modes too soft."]}, "run_times": {"this_property": ["Our DFT code, r²SCAN single point, 90 runs: from 12 s (10 atoms, 384 k-points) to 87 s (20 atoms, 192 k-points) on 16 vCPUs (Intel Xeon), summing to 73 min.", "Our DFT code, r²SCAN DFPT permittivity and Born charges with their ground state (10 atoms, 135 k-points, further k-points of its own for the field's response): 2.0 min on 16 vCPUs (Intel Xeon).", "phonopy, phonon spectrum and thermal properties from given force constants (10 atoms): 4 s on 4 vCPUs (AMD EPYC).", "phonopy, phonon density of states from given force constants (10 atoms): 3 s on 4 vCPUs (AMD EPYC).", "phonopy, phonon dispersion from given force constants (10 atoms): 2 s on 4 vCPUs (AMD EPYC).", "Together these used 20 vCPU-hours."]}}